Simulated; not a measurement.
{"formula": "TlSbS2", "space_group": "P-1", "property": "the electronic and static permittivities, Born charges and optical vibrations at Γ", "method": {"name": "the dielectric response, starting from the crystal as relaxed in revPBE+D3", "program": "our DFT code", "run_in": "revPBE+D3", "as_run": ["Our DFT code calculated the response to a field and the vibrations at Γ by perturbation theory in revPBE+D3, for the relaxed crystal."], "by_quantity": ["birefringence: revPBE+D3, of the electrons alone, at long wavelengths; in size", "refractive index: revPBE+D3, of the electrons alone, at long wavelengths"], "in_general": "Perturbation theory gives the electronic permittivity and, except in most magnets, the Born charges. Where it can't take the ground state's functional, another stands in. Harmonic vibrations give the ions' part. Against measurements, r²SCAN's electronic permittivity was typically 5% off (HSE06's 2%), at worst 31% high or 66% low, and the top frequency 3%. Across 120 crystals, r²SCAN's static permittivity was typically 4% off below 20, and 21% above. Our DFT code gives the electrons' response and force constants. A repeat uses VASP. Our own scripts take slopes where runs give only forces or Berry phases, impose symmetry and sum rules, find the modes, and apply Gonze and Lee's formulas.", "caveats": ["In our tests r²SCAN's ε∞ was 7% above measurement in GaAs, but 29% in Cu₂O, whose band edge has d states."]}, "notes": ["Our DFT code calculated the response to a field and the vibrations at Γ by perturbation theory in revPBE+D3, for the relaxed crystal."], "caution": "Some of these results are doubtful; see the notes after them.", "values": {"electronic_permittivity": 9.35, "static_permittivity": 52.2, "refractive_index": 3.057, "birefringence": 0.598, "lowest_optical_vibration_at_Γ_in_cm⁻¹": 26, "highest_vibration_at_Γ_without_the_longitudinal_shift_in_cm⁻¹": 326, "highest_vibration_at_Γ_with_the_longitudinal_shift_in_cm⁻¹": 336}, "structure": {"cell": {"a": 6.288, "b": 6.417, "c": 11.909, "alpha": 102.2, "beta": 99.28, "gamma": 103.53}, "sites": [["Tl", "2i", 0.0682, 0.3138, 0.1598], ["Tl", "2i", 0.3956, 0.7204, 0.5806], ["Sb", "2i", 0.1069, 0.2234, 0.6512], ["Sb", "2i", 0.4662, 0.7873, 0.0901], ["S", "2i", 0.0882, 0.1723, 0.4092], ["S", "2i", 0.1422, 0.2296, 0.8784], ["S", "2i", 0.4745, 0.8098, 0.8613], ["S", "2i", 0.4982, 0.7894, 0.3248]], "relaxed_in": "revPBE+D3", "starting_structure": "a measured one from the Crystallography Open Database"}, "notes_on_the_results": {"notes": ["Electronic permittivity ε∞, with the ions held: principal values of 8.02, 8.25 and 11.77, with a mean of 9.35. Well below the gap and above the vibrations, the mean gives a refractive index of 3.057, and the birefringence is 0.598. In revPBE+D3, whose gaps are usually too narrow, the least direct gap is only 1.47 eV, so the index and the figures that follow from it may be too large. In our tests r²SCAN's ε∞ was 7% above measurement in GaAs, but 29% in Cu₂O, whose band edge has d states.", "Born charges in e, as means over directions, with their range over an element's sites: Tl +2.19 to +2.26, Sb +3.23 to +3.39, S −2.91 to −2.69.", "Static permittivity, with the ions free and the cell held: principal values of 16.1, 20.3 and 120, with a mean of 52.2. Of the 42.8 that the ions add to the mean, 12.2 comes from the vibration at 42 cm⁻¹ (kinetic energy 47% Tl, 28% S and 26% Sb), 8.54 from that at 119 cm⁻¹ (62% S and 35% Sb) and 7.61 from that at 28 cm⁻¹ (53% Tl, 33% Sb and 14% S). The lowest vibration that adds 0.1 or more is at 26 cm⁻¹ (65% Tl, 21% Sb and 14% S), and adds 5.73. The polar vibrations' mean frequency, weighted by what each adds and taken over inverse squares, is 40 cm⁻¹.", "Optical vibrations at Γ, without the longitudinal shift, run from 26 to 326 cm⁻¹, and number 45. The lowest one's kinetic energy is 79% Tl and 16% Sb, and the highest one's 82% S and 18% Sb. With the field that a long polar wave brings, the highest frequency in any direction is 336 cm⁻¹."], "on_the_method": {"caveats": ["In revPBE+D3, whose gaps are usually too narrow, the least direct gap is only 1.47 eV, so the index and the figures that follow from it may be too large.", "D3's coefficients change steeply with this crystal's size, which may have given it a false cell, energy, modulus or magnetic order."]}}, "run_times": {"this_calculation": ["Our DFT code, revPBE+D3 DFPT Γ-point phonons, permittivity and Born charges with their ground state (16 atoms, 64 k-points): 12 min on 16 vCPUs (AMD EPYC).", "Our DFT code, revPBE+D3 DFPT Γ-point phonons with their ground state (16 atoms, 224 k-points): 26 min on 16 vCPUs (AMD EPYC).", "Together these used 10 vCPU-hours."]}}